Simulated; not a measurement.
{"material": "AuCu₃ on Ge(001)", "family": "metallic compounds on silicon and germanium", "design": {"semiconductor": "Ge", "face": "(001)", "contact": "AuCu3"}, "name": "AuCu₃ on Ge(001)", "semiconductor": "Ge", "semiconductor_face": "(001)", "contact": "AuCu3", "contact_structure": "relaxed from COD 9013496", "contact_space_group": "Pm-3m", "spin": "none, so any magnetic order is left out", "terminating_element": null, "segregated_element": null, "method": "Periodic cells of alternating semiconductor and contact, each with two interfaces and its own orientation of the contact, which takes the strain. The learned potential PET-MAD chose each cell's endings and arrangement. Our DFT code then relaxed all but the semiconductor's middle in r²SCAN (PAW, 480 eV). A barrier joins r²SCAN's Fermi level to the bulk's HSE06 band edges through the electrostatic potential in that middle, with spin–orbit coupling in the valence edge. It and the interface energy are means of the cell's two interfaces. The interface energy is against the bulk semiconductor and the strained contact, whose strain energy is the learned potential's, at the chemical potentials given, which are in the middle of any range that is left free, and against the pure element for any added atoms. That with no reservoir has each cell at the potentials that favour it least, of those that the two crystals allow. A relaxation has settled once its forces are under 0.12 eV/Å and the next step promises under 0.03 eV, or once they are under 0.35 eV/Å and two steps have gained under 0.03 eV.", "check_against_measurements": {"summary": "This method failed its comparison with measurements on such contacts. Against published barriers of 12 compound contacts on Si and Ge, half of them sputtered nitrides and most with one reading, it was 0.30 eV off (root mean square). The difference between two contacts was 0.36 eV off, which is worse than the 0.26 eV of predicting none, and had the right sign in only 7 of 18 pairs that differ by 0.2 eV or more. Three of the nitrides, including the worst miss, had an amorphous layer at the interface, which the calculation lacks, but it fails without them too. SiGe and interface energies are unchecked. So these values are this method's, and aren't known to be a real contact's.", "properties": {}}, "known_limit": "In the comparison with measurements, six of the seven contacts on Ge whose electron barriers were calculated under 0.35 eV measure 0.49 to 0.60 eV. So a low calculated electron barrier on Ge, or a high one for holes, is probably not a real contact's.", "notes": ["every interface is clean and at 0 K; the search lets the outer 3 to 4 Å of each crystal mix, which for a reactive metal can take up most or all of the contact, as that may be only 11 Å thick", "the search is short and can miss the lowest arrangement, and the barriers have no image lowering or band bending", "the k-mesh is shifted to leave out the zone's centre, so states at a band's very edge aren't sampled; a negative barrier means that the Fermi level lies in the band, and its size is rough", "VASP supplied the band edges' small steps from the k-mesh to the true extrema, and the spin–orbit shift"], "caution": "Some of these results are doubtful; see the notes after them.", "electron_barrier_eV": 0.63, "hole_barrier_eV": 0.02, "hse06_band_gap_eV": 0.65, "interface_energy_J_per_m2": 0.91, "interface_energy_with_no_reservoir_J_per_m2": 0.94, "values_are": "means over the cells", "cells_without_a_result": 0, "barrier_standard_error_eV": 0.1, "barrier_standard_error_is": "from the 0.14 eV by which such a contact's cells usually scatter", "chemical_potentials_against_the_elements_eV": {"Ge": 0.0, "Au": -0.08, "Cu": -0.03}, "cells": [{"contact_face": "(110)", "contact_strains_percent": [2.0, -3.9], "area_angstrom2": 96.6, "formula": "Au30Cu80Ge92", "electron_barrier_eV": 0.61, "hole_barrier_eV": 0.04, "interface_energy_J_per_m2": 1.0, "k_mesh": [4, 4, 1], "largest_force_eV_per_angstrom": 0.059, "relaxation_settled": true, "thickest_mixed_layer_angstrom": 1.7, "contact_atoms": 110, "contact_atoms_over_3.6_angstrom_from_the_semiconductors": 71, "structure_from_the_learned_potential": {"lattice_angstrom": [[4.013, 8.027, 0.0], [-8.027, 8.027, 0.0], [0.402, 2.616, 36.888]], "species": ["Au", "Cu", "Cu", "Au", "Cu", "Au", "Cu", "Au", "Cu", "Au", "Cu", "Cu", "Cu", "Cu", "Cu", "Cu", "Cu", "Cu", "Cu", "Cu", "Cu", "Au", "Au", "Au", "Cu", "Au", "Cu", "Cu", "Cu", "Au", "Ge", "Ge", "Ge", "Cu", "Ge", "Ge", "Ge", "Ge", "Ge", "Ge", "Ge", "Ge", "Ge", "Ge", "Ge", "Ge", "Ge", "Ge", "Ge", "Ge", "Ge", "Ge", "Ge", "Ge", "Ge", "Ge", "Ge", "Ge", "Ge", "Ge", "Ge", "Ge", "Ge", "Ge", "Ge", "Ge", "Ge", "Ge", "Ge", "Ge", "Ge", "Ge", "Ge", "Ge", "Ge", "Ge", "Ge", "Ge", "Ge", "Ge", "Ge", "Ge", "Ge", "Ge", "Ge", "Ge", "Ge", "Ge", "Ge", "Ge", "Ge", "Ge", "Ge", "Ge", "Ge", "Ge", "Ge", "Ge", "Ge", "Ge", "Ge", "Ge", "Ge", "Ge", "Ge", "Ge", "Ge", "Ge", "Ge", "Ge", "Ge", "Ge", "Ge", "Ge", "Ge", "Ge", "Ge", "Ge", "Ge", "Au", "Ge", "Ge", "Au", "Au", "Au", "Ge", "Cu", "Au", "Cu", "Cu", "Cu", "Ge", "Cu", "Cu", "Cu", "Cu", "Cu", "Cu", "Cu", "Cu", "Cu", "Cu", "Cu", "Cu", "Au", "Cu", "Au", "Au", "Cu", "Cu", "Au", "Au", "Cu", "Cu", "Cu", "Cu", "Cu", "Cu", "Cu", "Cu", "Cu", "Cu", "Cu", "Cu", "Cu", "Cu", "Cu", "Au", "Au", "Au", "Au", "Au", "Cu", "Cu", "Cu", "Cu", "Cu", "Cu", "Cu", "Cu", "Cu", "Cu", "Cu", "Cu", "Cu", "Cu", "Cu", "Au", "Au", "Au", "Au", "Au", "Cu", "Cu", "Cu", "Cu", "Cu", "Cu", "Cu", "Cu", "Cu", "Cu"], "cartesian_positions_angstrom": [[0.252, 6.218, -13.837], [-3.358, 13.443, -13.814], [-4.072, 7.104, -13.788], [-2.909, 4.659, -13.774], [-0.895, 8.648, -13.787], [3.543, 7.831, -13.777], [1.428, 3.793, -13.76], [-2.064, 11.066, -13.758], [-1.648, 2.221, -13.764], [-5.34, 9.449, -13.715], [-1.184, 13.211, -12.571], [2.409, 5.838, -12.521], [0.256, 10.597, -12.513], [-4.28, 11.437, -12.47], [1.353, 8.29, -12.463], [-1.878, 6.682, -12.441], [-3.086, 9.049, -12.395], [-6.3, 7.487, -12.362], [0.411, 1.796, -12.332], [-0.797, 4.109, -12.341], [0.272, 6.262, -11.203], [-3.514, 13.518, -11.152], [1.523, 3.779, -11.136], [-4.034, 6.948, -11.068], [-3.143, 4.449, -11.074], [-0.772, 8.765, -11.085], [-1.643, 11.383, -11.058], [3.464, 7.91, -11.044], [-5.196, 9.422, -10.867], [-1.88, 2.115, -10.552], [-2.961, 9.774, -9.936], [-1.733, 6.118, -9.916], [2.254, 6.012, -9.84], [0.669, 1.776, -9.764], [-5.799, 6.086, -9.532], [2.13, 8.263, -8.707], [-2.007, 3.902, -8.716], [-5.983, 8.287, -8.502], [-6.045, 11.852, -8.562], [-1.968, 11.863, -8.567], [-2.014, 8.039, -8.425], [-0.039, 4.023, -7.164], [0.098, 8.097, -7.173], [0.061, 11.968, -7.156], [0.007, 0.064, -7.099], [-4.007, 11.995, -7.141], [-4.026, 8.025, -7.012], [-0.01, 2.051, -5.671], [0.009, 6.057, -5.734], [0.021, 10.028, -5.671], [-4.024, 5.959, -5.691], [-4.004, 10.042, -5.646], [-4.02, 14.05, -5.717], [-6.02, 6.02, -4.257], [-6.02, 10.033, -4.257], [2.007, 6.02, -4.257], [-2.007, 2.007, -4.257], [-2.007, 6.02, -4.257], [-2.007, 10.033, -4.257], [-6.02, 8.027, -2.838], [-6.02, 12.04, -2.838], [2.007, 8.027, -2.838], [-2.007, 4.013, -2.838], [-2.007, 8.027, -2.838], [-2.007, 12.04, -2.838], [-4.013, 4.013, -1.419], [-4.013, 8.027, -1.419], [-4.013, 12.04, -1.419], [-8.027, 8.027, -1.419], [0.0, 4.013, -1.419], [0.0, 8.027, -1.419], [-4.013, 6.02, 0.0], [-4.013, 10.033, 0.0], [-4.013, 14.047, 0.0], [0.0, 2.007, 0.0], [0.0, 6.02, 0.0], [0.0, 10.033, 0.0], [-2.007, 2.007, 1.419], [-2.007, 6.02, 1.419], [-2.007, 10.033, 1.419], [-6.02, 6.02, 1.419], [-6.02, 10.033, 1.419], [2.007, 6.02, 1.419], [-2.007, 4.013, 2.838], [-2.007, 8.027, 2.838], [-2.007, 12.04, 2.838], [-6.02, 8.027, 2.838], [-6.02, 12.04, 2.838], [2.007, 8.027, 2.838], [-8.027, 8.027, 4.257], [0.0, 4.013, 4.257], [0.0, 8.027, 4.257], [-4.013, 4.013, 4.257], [-4.013, 8.027, 4.257], [-4.013, 12.04, 4.257], [0.03, 2.011, 5.653], [0.021, 6.014, 5.715], [0.004, 10.039, 5.662], [-4.037, 6.016, 5.722], [-4.075, 10.036, 5.646], [-4.017, 14.039, 5.718], [-2.066, 10.052, 6.992], [2.051, 10.054, 7.041], [-2.005, 6.022, 7.131], [-6.039, 10.03, 7.139], [-2.036, 14.032, 7.202], [2.024, 6.002, 7.2], [-2.006, 8.108, 8.452], [-2.021, 3.981, 8.552], [2.086, 8.107, 8.524], [-2.108, 11.933, 8.551], [-6.027, 8.048, 8.61], [1.96, 3.965, 8.648], [-0.079, 11.35, 9.815], [0.039, 8.569, 9.786], [-3.941, 7.968, 9.954], [-0.096, 4.0, 10.098], [0.024, 0.292, 10.102], [-4.07, 11.738, 10.103], [-3.38, 5.659, 10.87], [0.015, 6.372, 11.127], [-4.071, 14.044, 11.182], [-3.882, 9.72, 11.796], [-0.129, 2.26, 11.936], [0.818, 8.873, 12.288], [-0.367, 11.334, 12.349], [-1.307, 4.68, 12.329], [-1.774, 13.7, 12.348], [-6.982, 8.012, 12.401], [1.964, 6.356, 12.488], [-4.927, 12.063, 12.485], [-2.524, 7.403, 12.535], [-0.349, 6.833, 13.592], [-5.97, 10.074, 13.584], [-2.707, 11.606, 13.603], [0.884, 4.301, 13.594], [-3.475, 5.311, 13.652], [-1.477, 9.299, 13.62], [-2.244, 2.797, 13.682], [-4.706, 7.663, 13.67], [2.92, 8.494, 13.735], [-3.92, 13.984, 13.769], [-0.073, 2.424, 14.958], [-4.974, 12.022, 14.974], [-3.734, 9.68, 14.97], [0.686, 8.828, 14.993], [-1.284, 4.826, 15.02], [-6.907, 8.052, 15.038], [-1.682, 13.676, 15.041], [-2.496, 7.266, 15.027], [1.868, 6.414, 15.062], [-0.484, 11.284, 15.089], [2.903, 8.435, 16.368], [-3.921, 14.062, 16.372], [-3.484, 5.261, 16.382], [-2.281, 2.817, 16.362], [-5.91, 10.053, 16.371], [-4.697, 7.669, 16.371], [-0.324, 6.841, 16.365], [0.895, 4.409, 16.374], [-2.738, 11.681, 16.331], [-1.529, 9.268, 16.345], [-6.924, 8.04, 17.72], [-1.3, 4.832, 17.717], [-3.709, 9.668, 17.689], [1.887, 6.434, 17.736], [-0.5, 11.27, 17.727], [-0.096, 2.41, 17.71], [-2.501, 7.262, 17.728], [-4.919, 12.062, 17.719], [0.687, 8.849, 17.697], [-1.701, 13.675, 17.717], [-2.307, 2.821, 19.06], [2.895, 8.437, 19.057], [-4.714, 7.659, 19.063], [-3.506, 5.25, 19.069], [0.904, 4.423, 19.069], [-5.92, 10.054, 19.069], [-1.508, 9.274, 19.052], [-0.303, 6.842, 19.072], [-3.919, 14.063, 19.074], [-2.708, 11.679, 19.063], [-0.099, 2.418, 20.41], [-2.507, 7.254, 20.412], [-4.92, 12.061, 20.438], [0.684, 8.847, 20.384], [-1.699, 13.677, 20.419], [-1.298, 4.824, 20.408], [-3.709, 9.68, 20.396], [1.899, 6.435, 20.43], [-0.498, 11.27, 20.414], [-6.931, 8.044, 20.41], [-3.489, 5.246, 21.756], [-2.296, 2.825, 21.765], [-5.898, 10.044, 21.779], [-4.704, 7.666, 21.733], [-0.328, 6.827, 21.757], [0.914, 4.416, 21.765], [-2.71, 11.7, 21.78], [-1.53, 9.271, 21.745], [2.888, 8.454, 21.744], [-3.918, 14.048, 21.777]]}, "structure_relaxed_in_r2scan": {"lattice_angstrom": [[4.013, 8.027, 0.0], [-8.027, 8.027, 0.0], [0.403, 2.613, 36.838]], "species": ["Au", "Cu", "Cu", "Au", "Cu", "Au", "Cu", "Au", "Cu", "Au", "Cu", "Cu", "Cu", "Cu", "Cu", "Cu", "Cu", "Cu", "Cu", "Cu", "Cu", "Au", "Au", "Au", "Cu", "Au", "Cu", "Cu", "Cu", "Au", "Ge", "Ge", "Ge", "Cu", "Ge", "Ge", "Ge", "Ge", "Ge", "Ge", "Ge", "Ge", "Ge", "Ge", "Ge", "Ge", "Ge", "Ge", "Ge", "Ge", "Ge", "Ge", "Ge", "Ge", "Ge", "Ge", "Ge", "Ge", "Ge", "Ge", "Ge", "Ge", "Ge", "Ge", "Ge", "Ge", "Ge", "Ge", "Ge", "Ge", "Ge", "Ge", "Ge", "Ge", "Ge", "Ge", "Ge", "Ge", "Ge", "Ge", "Ge", "Ge", "Ge", "Ge", "Ge", "Ge", "Ge", "Ge", "Ge", "Ge", "Ge", "Ge", "Ge", "Ge", "Ge", "Ge", "Ge", "Ge", "Ge", "Ge", "Ge", "Ge", "Ge", "Ge", "Ge", "Ge", "Ge", "Ge", "Ge", "Ge", "Ge", "Ge", "Ge", "Ge", "Ge", "Ge", "Ge", "Ge", "Ge", "Au", "Ge", "Ge", "Au", "Au", "Au", "Ge", "Cu", "Au", "Cu", "Cu", "Cu", "Ge", "Cu", "Cu", "Cu", "Cu", "Cu", "Cu", "Cu", "Cu", "Cu", "Cu", "Cu", "Cu", "Au", "Cu", "Au", "Au", "Cu", "Cu", "Au", "Au", "Cu", "Cu", "Cu", "Cu", "Cu", "Cu", "Cu", "Cu", "Cu", "Cu", "Cu", "Cu", "Cu", "Cu", "Cu", "Au", "Au", "Au", "Au", "Au", "Cu", "Cu", "Cu", "Cu", "Cu", "Cu", "Cu", "Cu", "Cu", "Cu", "Cu", "Cu", "Cu", "Cu", "Cu", "Au", "Au", "Au", "Au", "Au", "Cu", "Cu", "Cu", "Cu", "Cu", "Cu", "Cu", "Cu", "Cu", "Cu"], "cartesian_positions_angstrom": [[0.254, 6.218, -13.82], [-3.367, 13.448, -13.792], [-4.072, 7.111, -13.771], [-2.916, 4.646, -13.744], [-0.905, 8.648, -13.758], [3.545, 7.85, -13.76], [1.448, 3.799, -13.738], [-2.062, 11.072, -13.724], [-1.664, 2.22, -13.73], [-5.35, 9.449, -13.695], [-1.187, 13.224, -12.546], [2.405, 5.845, -12.513], [0.235, 10.594, -12.474], [-4.285, 11.434, -12.451], [1.344, 8.285, -12.445], [-1.87, 6.674, -12.446], [-3.106, 9.058, -12.381], [-6.299, 7.486, -12.339], [0.423, 1.805, -12.319], [-0.795, 4.111, -12.317], [0.266, 6.259, -11.191], [-3.524, 13.518, -11.149], [1.525, 3.783, -11.121], [-4.005, 6.938, -11.059], [-3.134, 4.439, -11.046], [-0.78, 8.759, -11.058], [-1.68, 11.404, -11.036], [3.472, 7.922, -11.047], [-5.205, 9.394, -10.855], [-1.889, 2.11, -10.539], [-2.956, 9.761, -9.91], [-1.735, 6.145, -9.888], [2.267, 6.015, -9.84], [0.673, 1.789, -9.747], [-5.776, 6.047, -9.555], [2.139, 8.26, -8.688], [-2.014, 3.908, -8.704], [-5.988, 8.25, -8.527], [-6.064, 11.876, -8.551], [-1.98, 11.856, -8.54], [-2.026, 8.044, -8.375], [-0.046, 4.029, -7.154], [0.101, 8.099, -7.158], [0.058, 11.966, -7.143], [0.016, 0.045, -7.093], [-4.022, 11.993, -7.142], [-4.058, 8.028, -6.998], [-0.009, 2.041, -5.67], [0.008, 6.053, -5.721], [0.025, 10.029, -5.657], [-4.028, 5.963, -5.685], [-4.007, 10.045, -5.643], [-4.024, 14.042, -5.706], [-6.02, 6.02, -4.257], [-6.02, 10.033, -4.257], [2.007, 6.02, -4.257], [-2.007, 2.007, -4.257], [-2.007, 6.02, -4.257], [-2.007, 10.033, -4.257], [-6.02, 8.027, -2.838], [-6.02, 12.04, -2.838], [2.007, 8.027, -2.838], [-2.007, 4.013, -2.838], [-2.007, 8.027, -2.838], [-2.007, 12.04, -2.838], [-4.013, 4.013, -1.419], [-4.013, 8.027, -1.419], [-4.013, 12.04, -1.419], [-8.027, 8.027, -1.419], [0.0, 4.013, -1.419], [0.0, 8.027, -1.419], [-4.013, 6.02, 0.0], [-4.013, 10.033, 0.0], [-4.013, 14.047, 0.0], [0.0, 2.007, 0.0], [0.0, 6.02, 0.0], [0.0, 10.033, 0.0], [-2.007, 2.007, 1.419], [-2.007, 6.02, 1.419], [-2.007, 10.033, 1.419], [-6.02, 6.02, 1.419], [-6.02, 10.033, 1.419], [2.007, 6.02, 1.419], [-2.007, 4.013, 2.838], [-2.007, 8.027, 2.838], [-2.007, 12.04, 2.838], [-6.02, 8.027, 2.838], [-6.02, 12.04, 2.838], [2.007, 8.027, 2.838], [-8.027, 8.027, 4.257], [0.0, 4.013, 4.257], [0.0, 8.027, 4.257], [-4.013, 4.013, 4.257], [-4.013, 8.027, 4.257], [-4.013, 12.04, 4.257], [0.031, 2.01, 5.649], [0.018, 6.014, 5.714], [0.004, 10.039, 5.662], [-4.031, 6.016, 5.718], [-4.072, 10.037, 5.648], [-4.014, 14.038, 5.718], [-2.062, 10.05, 6.992], [2.052, 10.051, 7.032], [-2.003, 6.018, 7.125], [-6.038, 10.025, 7.131], [-2.024, 14.031, 7.189], [2.024, 6.004, 7.188], [-1.995, 8.1, 8.445], [-2.038, 3.985, 8.548], [2.098, 8.107, 8.517], [-2.114, 11.937, 8.55], [-6.02, 8.043, 8.605], [1.953, 3.97, 8.64], [-0.096, 11.314, 9.791], [0.051, 8.572, 9.76], [-3.926, 7.948, 9.932], [-0.109, 4.01, 10.081], [0.035, 0.286, 10.092], [-4.079, 11.74, 10.082], [-3.42, 5.644, 10.846], [0.107, 6.379, 11.108], [-4.075, 14.039, 11.161], [-3.907, 9.711, 11.764], [-0.125, 2.278, 11.947], [0.787, 8.873, 12.269], [-0.385, 11.345, 12.324], [-1.289, 4.705, 12.31], [-1.785, 13.707, 12.332], [-6.988, 8.031, 12.405], [1.995, 6.358, 12.501], [-4.919, 12.055, 12.474], [-2.54, 7.393, 12.534], [-0.339, 6.819, 13.6], [-5.957, 10.072, 13.576], [-2.704, 11.6, 13.582], [0.892, 4.307, 13.597], [-3.477, 5.312, 13.651], [-1.488, 9.298, 13.62], [-2.253, 2.807, 13.644], [-4.712, 7.66, 13.676], [2.903, 8.506, 13.724], [-3.913, 14.004, 13.774], [-0.076, 2.421, 14.941], [-4.964, 12.037, 14.976], [-3.734, 9.689, 14.967], [0.675, 8.831, 14.975], [-1.286, 4.814, 15.015], [-6.907, 8.066, 15.031], [-1.68, 13.679, 15.026], [-2.49, 7.276, 15.028], [1.87, 6.421, 15.066], [-0.489, 11.292, 15.066], [2.905, 8.442, 16.356], [-3.916, 14.071, 16.367], [-3.485, 5.263, 16.372], [-2.284, 2.808, 16.342], [-5.914, 10.057, 16.375], [-4.703, 7.666, 16.361], [-0.327, 6.845, 16.352], [0.899, 4.409, 16.363], [-2.733, 11.693, 16.324], [-1.518, 9.273, 16.342], [-6.929, 8.045, 17.703], [-1.303, 4.836, 17.712], [-3.707, 9.667, 17.678], [1.898, 6.438, 17.728], [-0.504, 11.267, 17.704], [-0.1, 2.421, 17.694], [-2.505, 7.264, 17.718], [-4.918, 12.065, 17.71], [0.695, 8.846, 17.688], [-1.702, 13.677, 17.705], [-2.307, 2.827, 19.045], [2.906, 8.445, 19.04], [-4.717, 7.664, 19.05], [-3.509, 5.254, 19.054], [0.905, 4.426, 19.047], [-5.92, 10.058, 19.058], [-1.503, 9.27, 19.047], [-0.299, 6.835, 19.049], [-3.918, 14.059, 19.066], [-2.709, 11.679, 19.047], [-0.096, 2.424, 20.388], [-2.507, 7.25, 20.403], [-4.923, 12.057, 20.427], [0.689, 8.847, 20.37], [-1.693, 13.683, 20.405], [-1.304, 4.826, 20.402], [-3.71, 9.684, 20.379], [1.903, 6.443, 20.414], [-0.498, 11.266, 20.392], [-6.927, 8.041, 20.394], [-3.493, 5.24, 21.733], [-2.299, 2.823, 21.745], [-5.899, 10.036, 21.762], [-4.702, 7.675, 21.722], [-0.323, 6.827, 21.739], [0.906, 4.427, 21.731], [-2.706, 11.705, 21.761], [-1.533, 9.266, 21.729], [2.899, 8.458, 21.724], [-3.909, 14.047, 21.753]]}}, {"contact_face": "(100)", "contact_strains_percent": [-3.9, -3.9], "area_angstrom2": 64.4, "formula": "Au20Cu50Ge76", "electron_barrier_eV": 0.65, "hole_barrier_eV": 0.0, "interface_energy_J_per_m2": 0.82, "k_mesh": [4, 4, 1], "largest_force_eV_per_angstrom": 0.03, "relaxation_settled": true, "thickest_mixed_layer_angstrom": 0.0, "contact_atoms": 70, "contact_atoms_over_3.6_angstrom_from_the_semiconductors": 50, "structure_from_the_learned_potential": {"lattice_angstrom": [[8.027, 0.0, 0.0], [0.0, 8.027, 0.0], [0.019, 3.996, 41.602]], "species": ["Cu", "Cu", "Cu", "Cu", "Cu", "Cu", "Cu", "Cu", "Cu", "Cu", "Cu", "Cu", "Cu", "Cu", "Cu", "Au", "Au", "Au", "Au", "Au", "Ge", "Ge", "Ge", "Ge", "Ge", "Ge", "Ge", "Ge", "Ge", "Ge", "Ge", "Ge", "Ge", "Ge", "Ge", "Ge", "Ge", "Ge", "Ge", "Ge", "Ge", "Ge", "Ge", "Ge", "Ge", "Ge", "Ge", "Ge", "Ge", "Ge", "Ge", "Ge", "Ge", "Ge", "Ge", "Ge", "Ge", "Ge", "Ge", "Ge", "Ge", "Ge", "Ge", "Ge", "Ge", "Ge", "Ge", "Ge", "Ge", "Ge", "Ge", "Ge", "Ge", "Ge", "Ge", "Ge", "Ge", "Ge", "Ge", "Ge", "Ge", "Ge", "Ge", "Ge", "Ge", "Ge", "Ge", "Ge", "Ge", "Ge", "Ge", "Ge", "Ge", "Ge", "Ge", "Ge", "Au", "Au", "Au", "Au", "Au", "Cu", "Cu", "Cu", "Cu", "Cu", "Cu", "Cu", "Cu", "Cu", "Cu", "Cu", "Cu", "Cu", "Cu", "Cu", "Cu", "Au", "Cu", "Au", "Cu", "Au", "Cu", "Au", "Cu", "Au", "Cu", "Cu", "Cu", "Cu", "Cu", "Cu", "Cu", "Cu", "Cu", "Cu", "Cu", "Au", "Cu", "Au", "Cu", "Au", "Cu", "Au", "Cu", "Au"], "cartesian_positions_angstrom": [[6.026, 0.012, -16.916], [2.016, 4.027, -16.896], [0.437, 7.257, -16.879], [3.594, 0.799, -16.876], [7.601, 4.851, -16.87], [4.456, 3.199, -16.869], [2.795, 6.436, -16.861], [1.238, 1.619, -16.86], [5.229, 5.617, -16.861], [6.829, 2.433, -16.861], [7.67, 0.842, -15.12], [4.388, 7.21, -15.12], [1.19, 5.67, -15.081], [2.843, 2.382, -15.074], [6.03, 4.025, -14.927], [0.47, 3.257, -14.876], [3.564, 4.795, -14.877], [6.8, 6.492, -14.844], [5.26, 1.56, -14.838], [2.015, 8.038, -14.554], [0.066, 7.954, -12.895], [3.966, 0.09, -12.894], [4.691, 4.052, -12.734], [7.366, 3.987, -12.732], [4.126, 6.091, -11.427], [7.933, 1.95, -11.425], [8.021, 5.994, -11.41], [4.038, 2.05, -11.406], [1.97, 2.053, -10.04], [2.059, 5.987, -10.041], [6.06, 6.095, -9.911], [5.998, 1.949, -9.908], [2.012, 8.033, -8.615], [2.012, 4.02, -8.553], [6.024, 4.021, -8.555], [6.024, 8.034, -8.442], [8.028, 4.024, -7.12], [4.02, 4.012, -7.119], [0.041, 0.01, -7.105], [3.98, 8.025, -7.105], [4.006, 6.016, -5.685], [4.008, 2.009, -5.684], [0.007, 6.026, -5.684], [0.009, 2.019, -5.685], [6.02, 2.007, -4.257], [6.02, 6.02, -4.257], [2.007, 2.007, -4.257], [2.007, 6.02, -4.257], [6.02, 4.013, -2.838], [6.02, 8.027, -2.838], [2.007, 4.013, -2.838], [2.007, 8.027, -2.838], [0.0, 0.0, -1.419], [0.0, 4.013, -1.419], [4.013, 0.0, -1.419], [4.013, 4.013, -1.419], [0.0, 2.007, 0.0], [0.0, 6.02, 0.0], [4.013, 2.007, 0.0], [4.013, 6.02, 0.0], [2.007, 6.02, 1.419], [2.007, 2.007, 1.419], [6.02, 6.02, 1.419], [6.02, 2.007, 1.419], [2.007, 8.027, 2.838], [2.007, 4.013, 2.838], [6.02, 8.027, 2.838], [6.02, 4.013, 2.838], [4.013, 4.013, 4.257], [4.013, 0.0, 4.257], [8.027, 4.013, 4.257], [8.027, 0.0, 4.257], [4.02, 6.011, 5.685], [4.01, 2.012, 5.684], [8.026, 6.013, 5.684], [8.016, 2.015, 5.684], [1.998, 2.041, 7.103], [2.009, 5.978, 7.104], [6.011, 1.999, 7.118], [6.024, 6.017, 7.119], [2.002, 8.022, 8.438], [6.016, 8.021, 8.553], [6.014, 4.007, 8.552], [2.003, 4.008, 8.615], [3.941, 0.023, 9.904], [0.062, 7.987, 9.907], [7.98, 3.962, 10.037], [4.048, 4.05, 10.043], [4.044, 1.978, 11.404], [7.989, 6.026, 11.404], [0.057, 1.896, 11.422], [3.944, 6.117, 11.422], [5.984, 6.682, 12.724], [6.044, 1.327, 12.729], [2.082, 2.058, 12.888], [1.921, 5.951, 12.891], [2.031, 4.004, 14.548], [0.484, 7.243, 14.829], [3.581, 0.765, 14.835], [6.815, 2.453, 14.866], [5.278, 5.551, 14.87], [6.045, 8.015, 14.927], [4.403, 3.18, 15.07], [7.689, 4.826, 15.074], [2.863, 6.377, 15.11], [1.202, 1.626, 15.115], [7.638, 0.788, 16.854], [3.638, 4.784, 16.854], [4.453, 7.217, 16.856], [0.427, 3.222, 16.856], [6.873, 6.444, 16.863], [5.222, 1.566, 16.864], [2.816, 2.426, 16.87], [1.248, 5.581, 16.87], [6.048, 4.004, 16.889], [2.035, 8.016, 16.908], [1.229, 1.6, 18.83], [6.848, 2.396, 18.83], [6.048, 8.019, 18.83], [3.638, 0.797, 18.846], [2.841, 6.412, 18.83], [0.433, 7.215, 18.845], [7.655, 4.81, 18.835], [5.25, 5.615, 18.83], [4.442, 3.202, 18.835], [2.035, 4.006, 18.838], [0.43, 3.205, 20.793], [7.653, 0.796, 20.795], [5.245, 1.599, 20.8], [4.444, 7.217, 20.795], [2.035, 8.021, 20.804], [1.232, 5.612, 20.803], [6.852, 6.416, 20.799], [6.048, 4.007, 20.792], [3.64, 4.81, 20.792], [2.837, 2.401, 20.803], [1.232, 1.601, 22.762], [6.854, 2.405, 22.749], [6.049, 8.022, 22.767], [3.646, 0.794, 22.766], [2.84, 6.416, 22.761], [0.426, 7.222, 22.766], [7.657, 4.814, 22.767], [5.245, 5.611, 22.749], [4.442, 3.203, 22.766], [2.036, 4.008, 22.757]]}, "structure_relaxed_in_r2scan": {"lattice_angstrom": [[8.027, 0.0, 0.0], [0.0, 8.027, 0.0], [0.015, 3.995, 41.686]], "species": ["Cu", "Cu", "Cu", "Cu", "Cu", "Cu", "Cu", "Cu", "Cu", "Cu", "Cu", "Cu", "Cu", "Cu", "Cu", "Au", "Au", "Au", "Au", "Au", "Ge", "Ge", "Ge", "Ge", "Ge", "Ge", "Ge", "Ge", "Ge", "Ge", "Ge", "Ge", "Ge", "Ge", "Ge", "Ge", "Ge", "Ge", "Ge", "Ge", "Ge", "Ge", "Ge", "Ge", "Ge", "Ge", "Ge", "Ge", "Ge", "Ge", "Ge", "Ge", "Ge", "Ge", "Ge", "Ge", "Ge", "Ge", "Ge", "Ge", "Ge", "Ge", "Ge", "Ge", "Ge", "Ge", "Ge", "Ge", "Ge", "Ge", "Ge", "Ge", "Ge", "Ge", "Ge", "Ge", "Ge", "Ge", "Ge", "Ge", "Ge", "Ge", "Ge", "Ge", "Ge", "Ge", "Ge", "Ge", "Ge", "Ge", "Ge", "Ge", "Ge", "Ge", "Ge", "Ge", "Au", "Au", "Au", "Au", "Au", "Cu", "Cu", "Cu", "Cu", "Cu", "Cu", "Cu", "Cu", "Cu", "Cu", "Cu", "Cu", "Cu", "Cu", "Cu", "Cu", "Au", "Cu", "Au", "Cu", "Au", "Cu", "Au", "Cu", "Au", "Cu", "Cu", "Cu", "Cu", "Cu", "Cu", "Cu", "Cu", "Cu", "Cu", "Cu", "Au", "Cu", "Au", "Cu", "Au", "Cu", "Au", "Cu", "Au"], "cartesian_positions_angstrom": [[6.03, 0.012, -16.945], [2.017, 4.025, -16.931], [0.446, 7.256, -16.884], [3.588, 0.794, -16.883], [7.607, 4.859, -16.884], [4.453, 3.191, -16.884], [2.81, 6.428, -16.876], [1.224, 1.622, -16.876], [5.238, 5.628, -16.881], [6.822, 2.422, -16.881], [7.649, 0.846, -15.087], [4.411, 7.204, -15.087], [1.21, 5.665, -15.064], [2.823, 2.384, -15.062], [6.03, 4.025, -14.934], [0.466, 3.266, -14.901], [3.568, 4.784, -14.902], [6.823, 6.477, -14.854], [5.236, 1.573, -14.854], [2.016, 8.038, -14.583], [0.096, 7.937, -12.879], [3.933, 0.098, -12.877], [4.694, 4.063, -12.737], [7.36, 3.972, -12.735], [4.114, 6.09, -11.418], [7.935, 1.943, -11.418], [8.017, 5.973, -11.402], [4.034, 2.064, -11.402], [1.969, 2.049, -10.029], [2.054, 5.983, -10.029], [6.053, 6.099, -9.909], [5.996, 1.935, -9.908], [2.011, 8.029, -8.616], [2.011, 4.016, -8.543], [6.023, 4.017, -8.568], [6.023, 8.03, -8.432], [8.024, 4.024, -7.124], [4.023, 4.007, -7.124], [0.043, 0.01, -7.105], [3.977, 8.021, -7.104], [4.004, 6.011, -5.686], [4.008, 2.006, -5.686], [0.007, 6.025, -5.686], [0.01, 2.019, -5.686], [6.02, 2.007, -4.257], [6.02, 6.02, -4.257], [2.007, 2.007, -4.257], [2.007, 6.02, -4.257], [6.02, 4.013, -2.838], [6.02, 8.027, -2.838], [2.007, 4.013, -2.838], [2.007, 8.027, -2.838], [0.0, 0.0, -1.419], [0.0, 4.013, -1.419], [4.013, 0.0, -1.419], [4.013, 4.013, -1.419], [0.0, 2.007, 0.0], [0.0, 6.02, 0.0], [4.013, 2.007, 0.0], [4.013, 6.02, 0.0], [2.007, 6.02, 1.419], [2.007, 2.007, 1.419], [6.02, 6.02, 1.419], [6.02, 2.007, 1.419], [2.007, 8.027, 2.838], [2.007, 4.013, 2.838], [6.02, 8.027, 2.838], [6.02, 4.013, 2.838], [4.013, 4.013, 4.257], [4.013, 0.0, 4.257], [8.027, 4.013, 4.257], [8.027, 0.0, 4.257], [4.022, 6.01, 5.684], [4.009, 2.012, 5.683], [8.029, 6.013, 5.683], [8.015, 2.016, 5.683], [1.997, 2.045, 7.098], [2.013, 5.977, 7.1], [6.011, 1.997, 7.118], [6.027, 6.024, 7.118], [2.006, 8.025, 8.421], [6.018, 8.023, 8.559], [6.016, 4.01, 8.533], [2.006, 4.01, 8.609], [3.936, 0.024, 9.896], [0.075, 7.995, 9.896], [7.983, 3.967, 10.015], [4.052, 4.053, 10.019], [4.064, 1.987, 11.387], [7.974, 6.03, 11.385], [0.063, 1.908, 11.402], [3.943, 6.113, 11.404], [5.975, 6.689, 12.712], [6.062, 1.326, 12.719], [2.098, 2.092, 12.856], [1.911, 5.921, 12.86], [2.03, 4.005, 14.565], [0.468, 7.226, 14.823], [3.592, 0.786, 14.826], [6.804, 2.454, 14.874], [5.283, 5.555, 14.876], [6.043, 8.018, 14.911], [4.405, 3.198, 15.032], [7.682, 4.813, 15.035], [2.864, 6.402, 15.06], [1.197, 1.609, 15.064], [7.646, 0.783, 16.85], [3.64, 4.798, 16.845], [4.44, 7.227, 16.851], [0.42, 3.212, 16.847], [6.879, 6.441, 16.853], [5.21, 1.57, 16.854], [2.814, 2.435, 16.852], [1.248, 5.577, 16.852], [6.044, 4.006, 16.9], [2.032, 8.019, 16.913], [1.222, 1.597, 18.814], [6.844, 2.39, 18.84], [6.045, 8.019, 18.812], [3.635, 0.809, 18.866], [2.84, 6.415, 18.815], [0.428, 7.203, 18.864], [7.648, 4.806, 18.85], [5.245, 5.622, 18.84], [4.441, 3.206, 18.849], [2.031, 4.006, 18.844], [0.425, 3.213, 20.81], [7.652, 0.789, 20.811], [5.249, 1.6, 20.837], [4.439, 7.224, 20.812], [2.032, 8.019, 20.834], [1.238, 5.614, 20.838], [6.841, 6.413, 20.836], [6.045, 4.006, 20.814], [3.639, 4.8, 20.81], [2.825, 2.399, 20.838], [1.232, 1.597, 22.799], [6.862, 2.403, 22.785], [6.046, 8.02, 22.837], [3.648, 0.793, 22.811], [2.832, 6.417, 22.799], [0.416, 7.221, 22.81], [7.65, 4.815, 22.834], [5.229, 5.61, 22.785], [4.441, 3.198, 22.834], [2.032, 4.007, 22.807]]}}], "notes_on_the_results": {"notes": ["at hole barriers under 0.02 eV the Fermi level is inside r²SCAN's own valence band, whose holes may hold the barrier up", "in 1 of its 2 cells the two crystals have mixed, so the interface isn't abrupt: the barrier there is that of the mixed layer found, and not of the contact's own crystal and face, and the interface energy includes the heat of that reaction, as far as this thin cell and short search let it go"]}, "run_times": ["structure search with the learned potential PET-MAD, 2 runs (146 to 202 atoms): 684 to 1,277 s each on 16 vCPUs (AMD EPYC, Intel Xeon).", "r²SCAN relaxation in our DFT code (202 atoms): 412 s on 60 vCPUs (Intel Xeon).", "r²SCAN single point in our DFT code (202 atoms): 1,634 s on 60 vCPUs (AMD EPYC).", "r²SCAN relaxation in our DFT code (146 atoms): 179 s on 16 vCPUs (AMD EPYC).", "r²SCAN single point in our DFT code (146 atoms): 178 s on 60 vCPUs (AMD EPYC)."]}